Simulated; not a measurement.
{"series": "S in place of Al at the grain boundaries of IrAl (CsCl type)", "what_changes": "the boundary", "about": "These values are gathered from the members' own records, and the series may have further members that aren't given here. A pair of members is compared in the methods that have both. The methods disagree on it if two put it in opposite orders, each by more than any stated margin, and it's otherwise too close to tell if one is within that margin. Signs are counted likewise. A percentage is null where the mean size is within the margin. Agreement between methods doesn't show that they're right.", "quantities": [{"quantity": "segregation energy, in eV: the guest's lowest form at the boundary less its lowest in the bulk, so negative where it's bound", "methods_and_checks": ["r²SCAN relaxations, from a learned potential's search, with the other methods as single points on those structures, scaled to their own lattices. They're at 0 K, with one guest in a small periodic cell. A guest is kept to its named sort of site, in the bulk too, though it may prefer another. In our tests on 6 cases in conducting compounds, twice the area moved the lowest segregation energy by 0.03 eV on average (3% of the mean size, and at most 0.05 eV), and the change in the work of separation by 0.02 eV on average (2% of the mean size, and at most 0.03 eV). Harder searches on other potentials found a form over 0.05 eV lower, in the bulk or at the boundary, in 1 of 20 random cases, and on the faces in 1 of 20. The wider cells were of NiAl, RuAl and TiN, the searches were in those, ZrN and TaN, and neither had a silicide or an antisite. The perfect crystal's energy, from which a segregation energy counts, is corrected to a cell of 432 sites, by r²SCAN's change there, in every method. Too few measurements could be compared to pass or fail our segregation energies in conducting compounds. Against the only one, a loosely measured free energy in NiAl, r²SCAN bound the guest too strongly, by 438% of the measured size."], "members": [{"member": "Σ3 (112)[1-10] symmetric tilt boundary", "r²SCAN": -1.53, "PBEsol": -1.12, "RPBE": -1.14}, {"member": "Σ5 (310)[001] symmetric tilt boundary", "r²SCAN": -2.57, "PBEsol": -1.96, "RPBE": -2.05}, {"member": "Σ3 (111)[1-10] symmetric tilt boundary", "r²SCAN": -1.96, "PBEsol": -1.45, "RPBE": -1.49}], "agreement": {"margin": 0.05, "all methods": {"on_each_member's_sign": {"agree": 3, "disagree": 0}, "on_each_pair's_order": {"agree": 3, "disagree": 0}}, "PBEsol against r²SCAN": {"on_each_member's_sign": {"agree": 3, "disagree": 0}, "on_each_pair's_order": {"agree": 3, "disagree": 0}, "mean_difference": 0.51, "mean_absolute_difference_as_percent_of_the_mean_size": 25.2, "mean_absolute_difference_in_changes_between_members_as_percent_of_their_mean_size": 19.2}, "RPBE against r²SCAN": {"on_each_member's_sign": {"agree": 3, "disagree": 0}, "on_each_pair's_order": {"agree": 3, "disagree": 0}, "mean_difference": 0.46, "mean_absolute_difference_as_percent_of_the_mean_size": 22.8, "mean_absolute_difference_in_changes_between_members_as_percent_of_their_mean_size": 12.5}}}, {"quantity": "change in the ideal work of separation, in eV for each guest, when the boundary is parted into two free faces, with the guest in its lowest form on or just under either face", "methods_and_checks": ["r²SCAN relaxations, from a learned potential's search, with the other methods as single points on those structures, scaled to their own lattices. They're at 0 K, with one guest in a small periodic cell. A guest is kept to its named sort of site, in the bulk too, though it may prefer another. In our tests on 6 cases in conducting compounds, twice the area moved the lowest segregation energy by 0.03 eV on average (3% of the mean size, and at most 0.05 eV), and the change in the work of separation by 0.02 eV on average (2% of the mean size, and at most 0.03 eV). Harder searches on other potentials found a form over 0.05 eV lower, in the bulk or at the boundary, in 1 of 20 random cases, and on the faces in 1 of 20. The wider cells were of NiAl, RuAl and TiN, the searches were in those, ZrN and TaN, and neither had a silicide or an antisite. Too few measurements could be compared to pass or fail our changes to cohesion in conducting compounds. r²SCAN had the right sign for 0 of 2 guests that mechanical tests find to strengthen NiAl's boundaries, or for 2 of 2 with the guest left where the cut finds it. No other compound was checked."], "members": [{"member": "Σ3 (112)[1-10] symmetric tilt boundary", "r²SCAN": -2.68, "PBEsol": -2.43, "RPBE": -2.51}, {"member": "Σ5 (310)[001] symmetric tilt boundary", "r²SCAN": -1.93, "PBEsol": -2.01, "RPBE": -1.88}, {"member": "Σ3 (111)[1-10] symmetric tilt boundary", "note": "So its faces are metastable, and the value of a guest that disturbs them is unsure by up to about 0.3 eV.", "r²SCAN": -3.15, "PBEsol": -2.91, "RPBE": -2.8}], "agreement": {"margin": 0.05, "all methods": {"on_each_member's_sign": {"agree": 3, "disagree": 0}, "on_each_pair's_order": {"agree": 3, "disagree": 0}}, "PBEsol against r²SCAN": {"on_each_member's_sign": {"agree": 3, "disagree": 0}, "on_each_pair's_order": {"agree": 3, "disagree": 0}, "mean_difference": 0.137, "mean_absolute_difference_as_percent_of_the_mean_size": 7.3, "mean_absolute_difference_in_changes_between_members_as_percent_of_their_mean_size": 27.0}, "RPBE against r²SCAN": {"on_each_member's_sign": {"agree": 3, "disagree": 0}, "on_each_pair's_order": {"agree": 3, "disagree": 0}, "mean_difference": 0.19, "mean_absolute_difference_as_percent_of_the_mean_size": 7.3, "mean_absolute_difference_in_changes_between_members_as_percent_of_their_mean_size": 24.6}}}]}